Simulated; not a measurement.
{"material": "amorphous Ta₀.₈Ba₀.₂O₂.₂ on 4H-SiC", "family": "amorphous insulators on GaN and silicon carbide", "design": {"channel": "4H-SiC", "host": "Ta", "guest": "Ba", "share": 0.2, "nitrogen": 0}, "what": "one periodic stack of amorphous Ta₀.₈Ba₀.₂O₂.₂ and 4H-SiC(0001), with two interfaces", "formula": "Ba6Ta24C120H24O78Si120", "method": "Quenched from the melt with the learned potential PET-MAD, and partly relaxed in r²SCAN with the channel's inner planes held. The barriers use this stack's line-up, HSE06 edges for the channel, and dielectric-dependent PBE0 edges for the vibrating glass. The channel is two mirrored halves, whose backs are capped with hydrogen and face each other across a gap.", "check_against_measurements": {"summary": "Barriers for holes were compared with 18 photoemission values from three groups, mostly of simple oxides on GaN. A change of insulator within one group's values was 0.63 eV off, against 1.03 eV for predicting no change, but among the metal oxides alone it was hardly better than predicting no change. Barriers for electrons failed the same check (1.6 eV off, no better than no change), and oxynitrides, the interface's own dipole and the other properties are unchecked.", "properties": {"barrier for holes": {"bar": "missed, with an error in a change of 0.63 eV, where 0.5 was allowed and predicting no change gives 1.03", "least_change_taken_as_resolved": "0.65 eV"}}, "failed": {"barrier for electrons": "an error in a change of 1.63 eV, against a bar of 0.50 and 1.60 for predicting no change"}}, "known_limit": "Against 12 measured cases on GaN and SiC, ten of this method's conduction edges were within about 0.8 eV, as often high as low. MgO's was about 3 eV too low, and that of an oxide of Al and Ti 1.5 eV too high. So a change in the barrier for electrons between insulators was no better than predicting none.", "caveats": ["By our own rule, a cell is partly crystallised if its cations' strongest Bragg peak is over half a perfect crystal's. Glassy ones have 0.15 to 0.4 of it, and some lie between.", "The hybrid's gaps of these glasses can miss those of real films by about 2 eV either way. Silica's is 9.9 eV against a measured 8.9 (Afanas'ev and Stesmans, 2000), and MgO's barriers on GaN are 2.3 eV for holes and 0.1 for electrons, against a measured 1.2 and 2.8 (Supardan and colleagues, 2019)."], "quench_ps": 13.8, "partly_crystallised": false, "strongest_bragg_peak_of_the_cations": 0.242, "barriers_ev": {"electrons": 0.378, "holes": 2.187}, "r2scan_gap_at_one_k_point_ev": 2.26, "largest_force_left_ev_angstrom": 0.095, "structure_from_learned_potential": {"lattice_angstrom": [[9.228, 5.328, 0.0], [-9.228, 5.328, 0.0], [0.0, 0.0, 47.412]], "sites_fractional": [["Si", 0.9997, 0.5042, 0.5789], ["Si", 0.1695, 0.8373, 0.5793], ["Si", 0.0005, 0.0047, 0.5784], ["Si", 0.1664, 0.3352, 0.578], ["Si", 0.3324, 0.6663, 0.5774], ["Si", 0.3315, 0.1667, 0.5786], ["Si", 0.4983, 0.5014, 0.5776], ["Si", 0.6671, 0.8358, 0.5772], ["Si", 0.4994, 0.0035, 0.5778], ["Si", 0.6694, 0.337, 0.579], ["Si", 0.8312, 0.6673, 0.5775], ["Si", 0.8345, 0.1698, 0.5798], ["C", 0.1666, 0.6691, 0.5653], ["C", 0.3333, 0.0027, 0.5643], ["C", 0.167, 0.1693, 0.5648], ["C", 0.3325, 0.5, 0.5642], ["C", 0.4996, 0.8354, 0.5652], ["C", 0.5002, 0.3343, 0.5659], ["C", 0.6653, 0.6676, 0.5642], ["C", 0.8336, 0.0022, 0.565], ["C", 0.6675, 0.1698, 0.5654], ["C", 0.8338, 0.5023, 0.5646], ["C", 0.0, 0.8356, 0.566], ["C", 0.001, 0.3374, 0.5656], ["Si", 0.1663, 0.667, 0.5253], ["Si", 0.3332, 0.0005, 0.525], ["Si", 0.1667, 0.1671, 0.525], ["Si", 0.3329, 0.4996, 0.5247], ["Si", 0.4999, 0.8338, 0.525], ["Si", 0.5001, 0.3331, 0.5254], ["Si", 0.6664, 0.6667, 0.5247], ["Si", 0.8335, 0.0005, 0.5252], ["Si", 0.6669, 0.1675, 0.5254], ["Si", 0.8334, 0.5001, 0.525], ["Si", 0.0001, 0.8338, 0.5255], ["Si", 0.0001, 0.3341, 0.5255], ["C", 0.1667, 0.5, 0.5117], ["C", 0.3333, 0.8333, 0.5117], ["C", 0.1667, 1.0, 0.5117], ["C", 0.3333, 0.3333, 0.5117], ["C", 0.5, 0.6667, 0.5117], ["C", 0.5, 0.1667, 0.5117], ["C", 0.6667, 0.5, 0.5117], ["C", 0.8333, 0.8333, 0.5117], ["C", 0.6667, 1.0, 0.5117], ["C", 0.8333, 0.3333, 0.5117], ["C", 0.0, 0.6667, 0.5117], ["C", 0.0, 0.1667, 0.5117], ["Si", 0.1667, 0.5, 0.4718], ["Si", 0.3333, 0.8333, 0.4718], ["Si", 0.1667, 1.0, 0.4718], ["Si", 0.3333, 0.3333, 0.4718], ["Si", 0.5, 0.6667, 0.4718], ["Si", 0.5, 0.1667, 0.4718], ["Si", 0.6667, 0.5, 0.4718], ["Si", 0.8333, 0.8333, 0.4718], ["Si", 0.6667, 1.0, 0.4718], ["Si", 0.8333, 0.3333, 0.4718], ["Si", 0.0, 0.6667, 0.4718], ["Si", 0.0, 0.1667, 0.4718], ["C", 0.1667, 0.6667, 0.4585], ["C", 0.3333, 0.0, 0.4585], ["C", 0.1667, 0.1667, 0.4585], ["C", 0.3333, 0.5, 0.4585], ["C", 0.5, 0.8333, 0.4585], ["C", 0.5, 0.3333, 0.4585], ["C", 0.6667, 0.6667, 0.4585], ["C", 0.8333, 0.0, 0.4585], ["C", 0.6667, 0.1667, 0.4585], ["C", 0.8333, 0.5, 0.4585], ["C", 0.0, 0.8333, 0.4585], ["C", 0.0, 0.3333, 0.4585], ["Si", 0.1667, 0.6667, 0.4187], ["Si", 0.3333, 0.0, 0.4187], ["Si", 0.1667, 0.1667, 0.4187], ["Si", 0.3333, 0.5, 0.4187], ["Si", 0.5, 0.8333, 0.4187], ["Si", 0.5, 0.3333, 0.4187], ["Si", 0.6667, 0.6667, 0.4187], ["Si", 0.8333, 0.0, 0.4187], ["Si", 0.6667, 0.1667, 0.4187], ["Si", 0.8333, 0.5, 0.4187], ["Si", 0.0, 0.8333, 0.4187], ["Si", 0.0, 0.3333, 0.4187], ["C", 1.0, 0.5, 0.4055], ["C", 0.1667, 0.8333, 0.4055], ["C", 0.0, 0.0, 0.4055], ["C", 0.1667, 0.3333, 0.4055], ["C", 0.3333, 0.6667, 0.4055], ["C", 0.3333, 0.1667, 0.4055], ["C", 0.5, 0.5, 0.4055], ["C", 0.6667, 0.8333, 0.4055], ["C", 0.5, 1.0, 0.4055], ["C", 0.6667, 0.3333, 0.4055], ["C", 0.8333, 0.6667, 0.4055], ["C", 0.8333, 0.1667, 0.4055], ["Si", 1.0, 0.5, 0.3656], ["Si", 0.1667, 0.8333, 0.3656], ["Si", 0.0, 0.0, 0.3656], ["Si", 0.1667, 0.3333, 0.3656], ["Si", 0.3333, 0.6667, 0.3656], ["Si", 0.3333, 0.1667, 0.3656], ["Si", 0.5, 0.5, 0.3656], ["Si", 0.6667, 0.8333, 0.3656], ["Si", 0.5, 1.0, 0.3656], ["Si", 0.6667, 0.3333, 0.3656], ["Si", 0.8333, 0.6667, 0.3656], ["Si", 0.8333, 0.1667, 0.3656], ["C", 0.1667, 0.6667, 0.3523], ["C", 0.3333, 0.0, 0.3523], ["C", 0.1667, 0.1667, 0.3523], ["C", 0.3333, 0.5, 0.3523], ["C", 0.5, 0.8333, 0.3523], ["C", 0.5, 0.3333, 0.3523], ["C", 0.6667, 0.6667, 0.3523], ["C", 0.8333, 0.0, 0.3523], ["C", 0.6667, 0.1667, 0.3523], ["C", 0.8333, 0.5, 0.3523], ["C", 0.0, 0.8333, 0.3523], ["C", 0.0, 0.3333, 0.3523], ["H", 0.1667, 0.6667, 0.3297], ["H", 0.3333, 0.0, 0.3297], ["H", 0.1667, 0.1667, 0.3297], ["H", 0.3333, 0.5, 0.3297], ["H", 0.5, 0.8333, 0.3297], ["H", 0.5, 0.3333, 0.3297], ["H", 0.6667, 0.6667, 0.3297], ["H", 0.8333, 0.0, 0.3297], ["H", 0.6667, 0.1667, 0.3297], ["H", 0.8333, 0.5, 0.3297], ["H", 0.0, 0.8333, 0.3297], ["H", 0.0, 0.3333, 0.3297], ["Si", 0.9983, 0.4996, 0.0008], ["Si", 0.1654, 0.8343, 0.0018], ["Si", 0.9977, 0.9976, 0.0002], ["Si", 0.1654, 0.3351, 0.9996], ["Si", 0.3356, 0.6687, 0.0001], ["Si", 0.3351, 0.1658, 0.0004], ["Si", 0.498, 0.4951, 0.9997], ["Si", 0.6644, 0.8345, 0.9999], ["Si", 0.4967, 0.9975, 0.0006], ["Si", 0.6669, 0.3345, 0.0006], ["Si", 0.8337, 0.6673, 0.0004], ["Si", 0.8367, 0.1704, 0.9991], ["C", 0.1667, 0.6665, 0.013], ["C", 0.3327, 0.0003, 0.0143], ["C", 0.1669, 0.1668, 0.0121], ["C", 0.3338, 0.4999, 0.0127], ["C", 0.5, 0.8341, 0.0141], ["C", 0.4997, 0.3316, 0.0139], ["C", 0.665, 0.6659, 0.0122], ["C", 0.8326, 0.0011, 0.0127], ["C", 0.6666, 0.1663, 0.0122], ["C", 0.8324, 0.5007, 0.0138], ["C", 0.9981, 0.8325, 0.0142], ["C", 0.0005, 0.3347, 0.0139], ["Si", 0.1668, 0.6665, 0.0531], ["Si", 0.3334, 0.0003, 0.0536], ["Si", 0.1667, 0.1668, 0.0527], ["Si", 0.3334, 0.5, 0.0528], ["Si", 0.5001, 0.8335, 0.0533], ["Si", 0.4998, 0.3329, 0.0533], ["Si", 0.6661, 0.6664, 0.0527], ["Si", 0.833, 0.0004, 0.0528], ["Si", 0.6669, 0.1665, 0.0527], ["Si", 0.8331, 0.5001, 0.0533], ["Si", 0.9994, 0.8331, 0.0535], ["Si", 0.0001, 0.3335, 0.0532], ["C", 0.1667, 0.5, 0.0663], ["C", 0.3333, 0.8333, 0.0663], ["C", 0.1667, 1.0, 0.0663], ["C", 0.3333, 0.3333, 0.0663], ["C", 0.5, 0.6667, 0.0663], ["C", 0.5, 0.1667, 0.0663], ["C", 0.6667, 0.5, 0.0663], ["C", 0.8333, 0.8333, 0.0663], ["C", 0.6667, 1.0, 0.0663], ["C", 0.8333, 0.3333, 0.0663], ["C", 0.0, 0.6667, 0.0663], ["C", 0.0, 0.1667, 0.0663], ["Si", 0.1667, 0.5, 0.1062], ["Si", 0.3333, 0.8333, 0.1062], ["Si", 0.1667, 1.0, 0.1062], ["Si", 0.3333, 0.3333, 0.1062], ["Si", 0.5, 0.6667, 0.1062], ["Si", 0.5, 0.1667, 0.1062], ["Si", 0.6667, 0.5, 0.1062], ["Si", 0.8333, 0.8333, 0.1062], ["Si", 0.6667, 1.0, 0.1062], ["Si", 0.8333, 0.3333, 0.1062], ["Si", 0.0, 0.6667, 0.1062], ["Si", 0.0, 0.1667, 0.1062], ["C", 0.1667, 0.6667, 0.1195], ["C", 0.3333, 0.0, 0.1195], ["C", 0.1667, 0.1667, 0.1195], ["C", 0.3333, 0.5, 0.1195], ["C", 0.5, 0.8333, 0.1195], ["C", 0.5, 0.3333, 0.1195], ["C", 0.6667, 0.6667, 0.1195], ["C", 0.8333, 0.0, 0.1195], ["C", 0.6667, 0.1667, 0.1195], ["C", 0.8333, 0.5, 0.1195], ["C", 0.0, 0.8333, 0.1195], ["C", 0.0, 0.3333, 0.1195], ["Si", 0.1667, 0.6667, 0.1593], ["Si", 0.3333, 0.0, 0.1593], ["Si", 0.1667, 0.1667, 0.1593], ["Si", 0.3333, 0.5, 0.1593], ["Si", 0.5, 0.8333, 0.1593], ["Si", 0.5, 0.3333, 0.1593], ["Si", 0.6667, 0.6667, 0.1593], ["Si", 0.8333, 0.0, 0.1593], ["Si", 0.6667, 0.1667, 0.1593], ["Si", 0.8333, 0.5, 0.1593], ["Si", 0.0, 0.8333, 0.1593], ["Si", 0.0, 0.3333, 0.1593], ["C", 1.0, 0.5, 0.1725], ["C", 0.1667, 0.8333, 0.1725], ["C", 0.0, 0.0, 0.1725], ["C", 0.1667, 0.3333, 0.1725], ["C", 0.3333, 0.6667, 0.1725], ["C", 0.3333, 0.1667, 0.1725], ["C", 0.5, 0.5, 0.1725], ["C", 0.6667, 0.8333, 0.1725], ["C", 0.5, 1.0, 0.1725], ["C", 0.6667, 0.3333, 0.1725], ["C", 0.8333, 0.6667, 0.1725], ["C", 0.8333, 0.1667, 0.1725], ["Si", 1.0, 0.5, 0.2124], ["Si", 0.1667, 0.8333, 0.2124], ["Si", 0.0, 0.0, 0.2124], ["Si", 0.1667, 0.3333, 0.2124], ["Si", 0.3333, 0.6667, 0.2124], ["Si", 0.3333, 0.1667, 0.2124], ["Si", 0.5, 0.5, 0.2124], ["Si", 0.6667, 0.8333, 0.2124], ["Si", 0.5, 1.0, 0.2124], ["Si", 0.6667, 0.3333, 0.2124], ["Si", 0.8333, 0.6667, 0.2124], ["Si", 0.8333, 0.1667, 0.2124], ["C", 0.1667, 0.6667, 0.2257], ["C", 0.3333, 0.0, 0.2257], ["C", 0.1667, 0.1667, 0.2257], ["C", 0.3333, 0.5, 0.2257], ["C", 0.5, 0.8333, 0.2257], ["C", 0.5, 0.3333, 0.2257], ["C", 0.6667, 0.6667, 0.2257], ["C", 0.8333, 0.0, 0.2257], ["C", 0.6667, 0.1667, 0.2257], ["C", 0.8333, 0.5, 0.2257], ["C", 0.0, 0.8333, 0.2257], ["C", 0.0, 0.3333, 0.2257], ["H", 0.1667, 0.6667, 0.2483], ["H", 0.3333, 0.0, 0.2483], ["H", 0.1667, 0.1667, 0.2483], ["H", 0.3333, 0.5, 0.2483], ["H", 0.5, 0.8333, 0.2483], ["H", 0.5, 0.3333, 0.2483], ["H", 0.6667, 0.6667, 0.2483], ["H", 0.8333, 0.0, 0.2483], ["H", 0.6667, 0.1667, 0.2483], ["H", 0.8333, 0.5, 0.2483], ["H", 0.0, 0.8333, 0.2483], ["H", 0.0, 0.3333, 0.2483], ["O", 0.1509, 0.6355, 0.7739], ["O", 0.1643, 0.4772, 0.9128], ["O", 0.6049, 0.962, 0.8562], ["Ba", 0.4871, 0.3253, 0.6909], ["Ta", 0.3464, 0.0037, 0.6387], ["Ta", 0.6626, 0.6759, 0.6357], ["O", 0.4926, 0.6325, 0.6585], ["O", 0.1955, 0.0312, 0.6582], ["Ta", 0.4862, 0.3333, 0.9369], ["Ta", 0.7392, 0.304, 0.8363], ["Ta", 0.3079, 0.5129, 0.6408], ["O", 0.3897, 0.2173, 0.7939], ["O", 0.3513, 0.6803, 0.9661], ["O", 0.6343, 0.2218, 0.8698], ["O", 0.2906, 0.338, 0.6581], ["O", 0.2208, 0.6854, 0.8298], ["O", 0.4641, 0.1407, 0.9182], ["O", 0.3278, 0.6458, 0.6115], ["O", 0.2237, 0.164, 0.7103], ["Ta", 0.0117, 0.0861, 0.7129], ["Ta", 0.316, 0.9738, 0.94], ["O", 0.822, 0.5066, 0.8402], ["O", 0.1834, 0.5458, 0.6625], ["Ba", 0.9989, 0.3543, 0.7744], ["Ba", 0.1054, 0.6575, 0.8782], ["Ta", 0.8356, 0.4775, 0.6401], ["O", 0.1941, 0.874, 0.7079], ["O", 0.4905, 0.4639, 0.9655], ["O", 0.7884, 0.715, 0.7822], ["O", 0.8574, 0.1905, 0.9651], ["O", 0.3707, 0.3574, 0.912], ["O", 0.8901, 0.2741, 0.8351], ["Ta", 0.5253, 0.0301, 0.8858], ["Ta", 0.5008, 0.7961, 0.9381], ["Ta", 0.9634, 0.8456, 0.9361], ["O", 0.8387, 0.1715, 0.6131], ["O", 0.8004, 0.8115, 0.6605], ["O", 0.4926, 0.131, 0.6619], ["Ta", 0.7928, 0.6591, 0.821], ["Ba", 0.4354, 0.707, 0.7547], ["O", 0.1668, 0.8499, 0.9675], ["O", 0.6498, 0.8328, 0.9655], ["O", 0.3385, 0.8322, 0.9218], ["O", 0.8183, 0.3473, 0.6651], ["O", 0.207, 0.3409, 0.8656], ["O", 0.154, 0.9578, 0.9195], ["O", 0.806, 0.7913, 0.845], ["O", 0.1874, 0.8515, 0.613], ["O", 0.9573, 0.6667, 0.92], ["Ta", 0.4348, 0.7971, 0.8371], ["O", 0.9819, 0.4931, 0.9663], ["O", 0.0608, 0.0067, 0.7472], ["O", 0.3301, 0.8434, 0.6619], ["O", 0.009, 0.1306, 0.6713], ["O", 0.3505, 0.9138, 0.8694], ["O", 0.6629, 0.4528, 0.9188], ["Ta", 0.4711, 0.0787, 0.7793], ["O", 0.7081, 0.5427, 0.6604], ["O", 0.4972, 0.5128, 0.6125], ["O", 0.2516, 0.6568, 0.7146], ["O", 0.5071, 0.7409, 0.8095], ["O", 0.2515, 0.9351, 0.7708], ["O", 0.6691, 0.5861, 0.7124], ["O", 0.8506, 0.8619, 0.9115], ["Ta", 0.8361, 0.4914, 0.9388], ["O", 0.4812, 0.6488, 0.9172], ["O", 0.3215, 0.1569, 0.6134], ["O", 0.1545, 0.3371, 0.9654], ["Ta", 0.1784, 0.7737, 0.7988], ["O", 0.9554, 0.1981, 0.7304], ["O", 0.5852, 0.5121, 0.82], ["O", 0.9238, 0.6937, 0.7275], ["O", 0.0142, 0.0276, 0.6128], ["O", 0.9876, 0.512, 0.6136], ["Ta", 0.7575, 0.5898, 0.7514], ["O", 0.8634, 0.8899, 0.7084], ["O", 0.6664, 0.824, 0.6121], ["O", 0.7875, 0.4515, 0.7652], ["O", 0.3895, 0.9284, 0.8106], ["O", 0.9866, 0.9777, 0.9662], ["O", 0.0084, 0.7504, 0.8147], ["O", 0.5552, 0.9895, 0.7626], ["Ta", 0.1833, 0.7072, 0.6849], ["O", 0.3793, 0.6502, 0.8666], ["O", 0.1781, 0.3367, 0.6133], ["O", 0.6704, 0.3501, 0.9659], ["Ba", 0.7078, 0.0642, 0.6548], ["O", 0.4343, 0.1459, 0.742], ["O", 0.5393, 0.4965, 0.7589], ["Ta", 0.1392, 0.1531, 0.6419], ["Ta", 0.3102, 0.4792, 0.8902], ["O", 0.9766, 0.6543, 0.673], ["O", 0.8113, 0.6557, 0.6123], ["Ta", 0.8386, 0.7088, 0.6917], ["O", 0.4738, 0.9817, 0.9663], ["O", 0.8439, 0.6686, 0.9654], ["O", 0.8783, 0.3702, 0.918], ["O", 0.2785, 0.4279, 0.7888], ["O", 0.6869, 0.3547, 0.6137], ["O", 0.6115, 0.9676, 0.9133], ["O", 0.4909, 0.0066, 0.6123], ["Ba", 0.9018, 0.0499, 0.868], ["Ta", 0.0095, 0.3094, 0.9372], ["O", 0.6349, 0.213, 0.8039], ["Ta", 0.4373, 0.4077, 0.7922], ["Ta", 0.2312, 0.0158, 0.734], ["O", 0.352, 0.1633, 0.9651], ["O", 0.9962, 0.1713, 0.9152]]}, "structure_after_r2scan": {"lattice_angstrom": [[9.228, 5.328, 0.0], [-9.228, 5.328, 0.0], [0.0, 0.0, 47.412]], "sites_fractional": [["Si", 0.9999, 0.5028, 0.5783], ["Si", 0.1699, 0.8356, 0.5788], ["Si", 0.0009, 0.0035, 0.5781], ["Si", 0.1668, 0.3338, 0.5776], ["Si", 0.3323, 0.6645, 0.5772], ["Si", 0.3322, 0.1653, 0.5781], ["Si", 0.4987, 0.5002, 0.5773], ["Si", 0.668, 0.8345, 0.577], ["Si", 0.4999, 0.002, 0.5773], ["Si", 0.6695, 0.3355, 0.5784], ["Si", 0.8316, 0.6659, 0.577], ["Si", 0.8343, 0.168, 0.5794], ["C", 0.167, 0.6678, 0.5651], ["C", 0.3337, 0.0014, 0.5641], ["C", 0.1676, 0.1681, 0.5646], ["C", 0.3329, 0.4989, 0.564], ["C", 0.5, 0.8338, 0.5652], ["C", 0.5005, 0.3334, 0.5658], ["C", 0.6658, 0.6667, 0.5641], ["C", 0.8339, 0.001, 0.5648], ["C", 0.6676, 0.1684, 0.5651], ["C", 0.8339, 0.5011, 0.5643], ["C", 0.0005, 0.8345, 0.5659], ["C", 0.0012, 0.3359, 0.5655], ["Si", 0.1665, 0.6667, 0.5252], ["Si", 0.3332, 0.0003, 0.5248], ["Si", 0.1668, 0.1669, 0.5249], ["Si", 0.3329, 0.4994, 0.5246], ["Si", 0.4999, 0.8334, 0.525], ["Si", 0.5, 0.3329, 0.5253], ["Si", 0.6665, 0.6665, 0.5246], ["Si", 0.8335, 0.0002, 0.5251], ["Si", 0.6669, 0.1672, 0.5253], ["Si", 0.8334, 0.4998, 0.5248], ["Si", 0.0002, 0.8336, 0.5254], ["Si", 0.0002, 0.3339, 0.5254], ["C", 0.1667, 0.5, 0.5117], ["C", 0.3333, 0.8333, 0.5117], ["C", 0.1667, 1.0, 0.5117], ["C", 0.3333, 0.3333, 0.5117], ["C", 0.5, 0.6667, 0.5117], ["C", 0.5, 0.1667, 0.5117], ["C", 0.6667, 0.5, 0.5117], ["C", 0.8333, 0.8333, 0.5117], ["C", 0.6667, 1.0, 0.5117], ["C", 0.8333, 0.3333, 0.5117], ["C", 0.0, 0.6667, 0.5117], ["C", 0.0, 0.1667, 0.5117], ["Si", 0.1667, 0.5, 0.4718], ["Si", 0.3333, 0.8333, 0.4718], ["Si", 0.1667, 1.0, 0.4718], ["Si", 0.3333, 0.3333, 0.4718], ["Si", 0.5, 0.6667, 0.4718], ["Si", 0.5, 0.1667, 0.4718], ["Si", 0.6667, 0.5, 0.4718], ["Si", 0.8333, 0.8333, 0.4718], ["Si", 0.6667, 1.0, 0.4718], ["Si", 0.8333, 0.3333, 0.4718], ["Si", 0.0, 0.6667, 0.4718], ["Si", 0.0, 0.1667, 0.4718], ["C", 0.1667, 0.6667, 0.4585], ["C", 0.3333, 0.0, 0.4585], ["C", 0.1667, 0.1667, 0.4585], ["C", 0.3333, 0.5, 0.4585], ["C", 0.5, 0.8333, 0.4585], ["C", 0.5, 0.3333, 0.4585], ["C", 0.6667, 0.6667, 0.4585], ["C", 0.8333, 0.0, 0.4585], ["C", 0.6667, 0.1667, 0.4585], ["C", 0.8333, 0.5, 0.4585], ["C", 0.0, 0.8333, 0.4585], ["C", 0.0, 0.3333, 0.4585], ["Si", 0.1667, 0.6667, 0.4187], ["Si", 0.3333, 0.0, 0.4187], ["Si", 0.1667, 0.1667, 0.4187], ["Si", 0.3333, 0.5, 0.4187], ["Si", 0.5, 0.8333, 0.4187], ["Si", 0.5, 0.3333, 0.4187], ["Si", 0.6667, 0.6667, 0.4187], ["Si", 0.8333, 0.0, 0.4187], ["Si", 0.6667, 0.1667, 0.4187], ["Si", 0.8333, 0.5, 0.4187], ["Si", 0.0, 0.8333, 0.4187], ["Si", 0.0, 0.3333, 0.4187], ["C", 1.0, 0.5, 0.4055], ["C", 0.1667, 0.8333, 0.4055], ["C", 0.0, 0.0, 0.4055], ["C", 0.1667, 0.3333, 0.4055], ["C", 0.3333, 0.6667, 0.4055], ["C", 0.3333, 0.1667, 0.4055], ["C", 0.5, 0.5, 0.4055], ["C", 0.6667, 0.8333, 0.4055], ["C", 0.5, 1.0, 0.4055], ["C", 0.6667, 0.3333, 0.4055], ["C", 0.8333, 0.6667, 0.4055], ["C", 0.8333, 0.1667, 0.4055], ["Si", 1.0, 0.5, 0.3656], ["Si", 0.1667, 0.8333, 0.3656], ["Si", 0.0, 0.0, 0.3656], ["Si", 0.1667, 0.3333, 0.3656], ["Si", 0.3333, 0.6667, 0.3656], ["Si", 0.3333, 0.1667, 0.3656], ["Si", 0.5, 0.5, 0.3656], ["Si", 0.6667, 0.8333, 0.3656], ["Si", 0.5, 1.0, 0.3656], ["Si", 0.6667, 0.3333, 0.3656], ["Si", 0.8333, 0.6667, 0.3656], ["Si", 0.8333, 0.1667, 0.3656], ["C", 0.1667, 0.6667, 0.3523], ["C", 0.3333, 0.0, 0.3523], ["C", 0.1667, 0.1667, 0.3523], ["C", 0.3333, 0.5, 0.3523], ["C", 0.5, 0.8333, 0.3523], ["C", 0.5, 0.3333, 0.3523], ["C", 0.6667, 0.6667, 0.3523], ["C", 0.8333, 0.0, 0.3523], ["C", 0.6667, 0.1667, 0.3523], ["C", 0.8333, 0.5, 0.3523], ["C", 0.0, 0.8333, 0.3523], ["C", 0.0, 0.3333, 0.3523], ["H", 0.1667, 0.6667, 0.3297], ["H", 0.3333, 0.0, 0.3297], ["H", 0.1667, 0.1667, 0.3297], ["H", 0.3333, 0.5, 0.3297], ["H", 0.5, 0.8333, 0.3297], ["H", 0.5, 0.3333, 0.3297], ["H", 0.6667, 0.6667, 0.3297], ["H", 0.8333, 0.0, 0.3297], ["H", 0.6667, 0.1667, 0.3297], ["H", 0.8333, 0.5, 0.3297], ["H", 0.0, 0.8333, 0.3297], ["H", 0.0, 0.3333, 0.3297], ["Si", 0.9981, 0.4979, 0.0008], ["Si", 0.1648, 0.8328, 0.0018], ["Si", 0.9973, 0.9964, 0.0002], ["Si", 0.1648, 0.3335, 0.9994], ["Si", 0.3352, 0.668, 0.9994], ["Si", 0.3348, 0.165, 0.0006], ["Si", 0.4978, 0.4943, 0.9995], ["Si", 0.6646, 0.8334, 0.9999], ["Si", 0.4969, 0.9964, 0.0005], ["Si", 0.6666, 0.3333, 0.0006], ["Si", 0.8337, 0.6661, 0.0005], ["Si", 0.8358, 0.1685, 0.999], ["C", 0.1665, 0.6654, 0.0127], ["C", 0.3325, 0.9992, 0.0141], ["C", 0.1666, 0.1658, 0.012], ["C", 0.3333, 0.4992, 0.0123], ["C", 0.4998, 0.8328, 0.0139], ["C", 0.4996, 0.331, 0.0138], ["C", 0.6651, 0.6649, 0.012], ["C", 0.8323, 0.9999, 0.0126], ["C", 0.6662, 0.1653, 0.0121], ["C", 0.8325, 0.4995, 0.0137], ["C", 0.9981, 0.8316, 0.0142], ["C", 0.0001, 0.3332, 0.0137], ["Si", 0.1668, 0.6662, 0.053], ["Si", 0.3333, 0.0, 0.0535], ["Si", 0.1666, 0.1665, 0.0527], ["Si", 0.3333, 0.4999, 0.0526], ["Si", 0.5, 0.8332, 0.0532], ["Si", 0.4998, 0.3328, 0.0533], ["Si", 0.6661, 0.6662, 0.0527], ["Si", 0.8329, 0.0001, 0.0528], ["Si", 0.6667, 0.1662, 0.0527], ["Si", 0.8331, 0.4999, 0.0533], ["Si", 0.9994, 0.8328, 0.0535], ["Si", 0.0, 0.3332, 0.0531], ["C", 0.1667, 0.5, 0.0663], ["C", 0.3333, 0.8333, 0.0663], ["C", 0.1667, 1.0, 0.0663], ["C", 0.3333, 0.3333, 0.0663], ["C", 0.5, 0.6667, 0.0663], ["C", 0.5, 0.1667, 0.0663], ["C", 0.6667, 0.5, 0.0663], ["C", 0.8333, 0.8333, 0.0663], ["C", 0.6667, 1.0, 0.0663], ["C", 0.8333, 0.3333, 0.0663], ["C", 0.0, 0.6667, 0.0663], ["C", 0.0, 0.1667, 0.0663], ["Si", 0.1667, 0.5, 0.1062], ["Si", 0.3333, 0.8333, 0.1062], ["Si", 0.1667, 1.0, 0.1062], ["Si", 0.3333, 0.3333, 0.1062], ["Si", 0.5, 0.6667, 0.1062], ["Si", 0.5, 0.1667, 0.1062], ["Si", 0.6667, 0.5, 0.1062], ["Si", 0.8333, 0.8333, 0.1062], ["Si", 0.6667, 1.0, 0.1062], ["Si", 0.8333, 0.3333, 0.1062], ["Si", 0.0, 0.6667, 0.1062], ["Si", 0.0, 0.1667, 0.1062], ["C", 0.1667, 0.6667, 0.1195], ["C", 0.3333, 0.0, 0.1195], ["C", 0.1667, 0.1667, 0.1195], ["C", 0.3333, 0.5, 0.1195], ["C", 0.5, 0.8333, 0.1195], ["C", 0.5, 0.3333, 0.1195], ["C", 0.6667, 0.6667, 0.1195], ["C", 0.8333, 0.0, 0.1195], ["C", 0.6667, 0.1667, 0.1195], ["C", 0.8333, 0.5, 0.1195], ["C", 0.0, 0.8333, 0.1195], ["C", 0.0, 0.3333, 0.1195], ["Si", 0.1667, 0.6667, 0.1593], ["Si", 0.3333, 0.0, 0.1593], ["Si", 0.1667, 0.1667, 0.1593], ["Si", 0.3333, 0.5, 0.1593], ["Si", 0.5, 0.8333, 0.1593], ["Si", 0.5, 0.3333, 0.1593], ["Si", 0.6667, 0.6667, 0.1593], ["Si", 0.8333, 0.0, 0.1593], ["Si", 0.6667, 0.1667, 0.1593], ["Si", 0.8333, 0.5, 0.1593], ["Si", 0.0, 0.8333, 0.1593], ["Si", 0.0, 0.3333, 0.1593], ["C", 1.0, 0.5, 0.1725], ["C", 0.1667, 0.8333, 0.1725], ["C", 0.0, 0.0, 0.1725], ["C", 0.1667, 0.3333, 0.1725], ["C", 0.3333, 0.6667, 0.1725], ["C", 0.3333, 0.1667, 0.1725], ["C", 0.5, 0.5, 0.1725], ["C", 0.6667, 0.8333, 0.1725], ["C", 0.5, 1.0, 0.1725], ["C", 0.6667, 0.3333, 0.1725], ["C", 0.8333, 0.6667, 0.1725], ["C", 0.8333, 0.1667, 0.1725], ["Si", 1.0, 0.5, 0.2124], ["Si", 0.1667, 0.8333, 0.2124], ["Si", 0.0, 0.0, 0.2124], ["Si", 0.1667, 0.3333, 0.2124], ["Si", 0.3333, 0.6667, 0.2124], ["Si", 0.3333, 0.1667, 0.2124], ["Si", 0.5, 0.5, 0.2124], ["Si", 0.6667, 0.8333, 0.2124], ["Si", 0.5, 1.0, 0.2124], ["Si", 0.6667, 0.3333, 0.2124], ["Si", 0.8333, 0.6667, 0.2124], ["Si", 0.8333, 0.1667, 0.2124], ["C", 0.1667, 0.6667, 0.2257], ["C", 0.3333, 0.0, 0.2257], ["C", 0.1667, 0.1667, 0.2257], ["C", 0.3333, 0.5, 0.2257], ["C", 0.5, 0.8333, 0.2257], ["C", 0.5, 0.3333, 0.2257], ["C", 0.6667, 0.6667, 0.2257], ["C", 0.8333, 0.0, 0.2257], ["C", 0.6667, 0.1667, 0.2257], ["C", 0.8333, 0.5, 0.2257], ["C", 0.0, 0.8333, 0.2257], ["C", 0.0, 0.3333, 0.2257], ["H", 0.1667, 0.6667, 0.2483], ["H", 0.3333, 0.0, 0.2483], ["H", 0.1667, 0.1667, 0.2483], ["H", 0.3333, 0.5, 0.2483], ["H", 0.5, 0.8333, 0.2483], ["H", 0.5, 0.3333, 0.2483], ["H", 0.6667, 0.6667, 0.2483], ["H", 0.8333, 0.0, 0.2483], ["H", 0.6667, 0.1667, 0.2483], ["H", 0.8333, 0.5, 0.2483], ["H", 0.0, 0.8333, 0.2483], ["H", 0.0, 0.3333, 0.2483], ["O", 0.1564, 0.6146, 0.7729], ["O", 0.1606, 0.4701, 0.9129], ["O", 0.5923, 0.9481, 0.8561], ["Ba", 0.4871, 0.3171, 0.6903], ["Ta", 0.3467, 0.9999, 0.6379], ["Ta", 0.6652, 0.6738, 0.6355], ["O", 0.4949, 0.6303, 0.6583], ["O", 0.1963, 0.0269, 0.6576], ["Ta", 0.4909, 0.3339, 0.9373], ["Ta", 0.7259, 0.2825, 0.8356], ["Ta", 0.3116, 0.5091, 0.6401], ["O", 0.3743, 0.1873, 0.7923], ["O", 0.3496, 0.6821, 0.9652], ["O", 0.614, 0.203, 0.8684], ["O", 0.2938, 0.3339, 0.6576], ["O", 0.2117, 0.6698, 0.829], ["O", 0.4624, 0.1404, 0.9179], ["O", 0.3275, 0.6426, 0.6114], ["O", 0.2243, 0.1569, 0.7104], ["Ta", 0.0119, 0.0774, 0.713], ["Ta", 0.317, 0.9768, 0.9406], ["O", 0.8192, 0.4866, 0.8385], ["O", 0.1837, 0.5382, 0.6621], ["Ba", 0.9971, 0.3362, 0.776], ["Ba", 0.0955, 0.6391, 0.8774], ["Ta", 0.8357, 0.4717, 0.6394], ["O", 0.1852, 0.8662, 0.7059], ["O", 0.4916, 0.4648, 0.9652], ["O", 0.7695, 0.6956, 0.7811], ["O", 0.8529, 0.185, 0.9649], ["O", 0.3732, 0.3545, 0.9124], ["O", 0.8725, 0.2465, 0.8353], ["Ta", 0.5086, 0.0145, 0.8862], ["Ta", 0.5046, 0.7977, 0.9382], ["Ta", 0.9652, 0.8416, 0.9369], ["O", 0.838, 0.1685, 0.6126], ["O", 0.8036, 0.8057, 0.6606], ["O", 0.4935, 0.1248, 0.6614], ["Ta", 0.7861, 0.6369, 0.8194], ["Ba", 0.4347, 0.6836, 0.7544], ["O", 0.1652, 0.8468, 0.9672], ["O", 0.6519, 0.8322, 0.9653], ["O", 0.3496, 0.8453, 0.9199], ["O", 0.8185, 0.3399, 0.6639], ["O", 0.2101, 0.3394, 0.8656], ["O", 0.1544, 0.9568, 0.9197], ["O", 0.8038, 0.7675, 0.8443], ["O", 0.188, 0.8488, 0.6126], ["O", 0.9616, 0.6644, 0.9201], ["Ta", 0.4261, 0.7837, 0.8372], ["O", 0.982, 0.4886, 0.9662], ["O", 0.0619, 0.9972, 0.7472], ["O", 0.3292, 0.8374, 0.661], ["O", 0.0106, 0.124, 0.6715], ["O", 0.3384, 0.8999, 0.8677], ["O", 0.6656, 0.4526, 0.9185], ["Ta", 0.4686, 0.0575, 0.7776], ["O", 0.7093, 0.5379, 0.6599], ["O", 0.4975, 0.5114, 0.6123], ["O", 0.2638, 0.662, 0.7136], ["O", 0.5017, 0.7261, 0.8103], ["O", 0.2499, 0.9109, 0.768], ["O", 0.6707, 0.5756, 0.7122], ["O", 0.8464, 0.85, 0.9125], ["Ta", 0.8382, 0.4899, 0.939], ["O", 0.4825, 0.6503, 0.9169], ["O", 0.322, 0.1536, 0.6131], ["O", 0.1532, 0.333, 0.965], ["Ta", 0.1733, 0.7528, 0.7967], ["O", 0.9544, 0.1887, 0.7304], ["O", 0.5797, 0.4847, 0.8184], ["O", 0.9225, 0.6796, 0.7275], ["O", 0.0141, 0.025, 0.6126], ["O", 0.988, 0.5102, 0.613], ["Ta", 0.7569, 0.5728, 0.7511], ["O", 0.8664, 0.8806, 0.7083], ["O", 0.6695, 0.8219, 0.612], ["O", 0.7991, 0.4447, 0.7662], ["O", 0.3823, 0.909, 0.8091], ["O", 0.9867, 0.9762, 0.9661], ["O", 0.996, 0.7247, 0.8095], ["O", 0.555, 0.9693, 0.7615], ["Ta", 0.186, 0.7001, 0.6839], ["O", 0.3709, 0.6421, 0.8673], ["O", 0.1801, 0.3344, 0.613], ["O", 0.6699, 0.3481, 0.9656], ["Ba", 0.7103, 0.0596, 0.6543], ["O", 0.436, 0.1283, 0.7408], ["O", 0.535, 0.4587, 0.7574], ["Ta", 0.1403, 0.1495, 0.6416], ["Ta", 0.3085, 0.4727, 0.8911], ["O", 0.9771, 0.6459, 0.6723], ["O", 0.8107, 0.6515, 0.6119], ["Ta", 0.8406, 0.6997, 0.6914], ["O", 0.4749, 0.98, 0.966], ["O", 0.8456, 0.6661, 0.9654], ["O", 0.8776, 0.3676, 0.9178], ["O", 0.2795, 0.4105, 0.7858], ["O", 0.6858, 0.3515, 0.6132], ["O", 0.6153, 0.9638, 0.9119], ["O", 0.4916, 0.0039, 0.6118], ["Ba", 0.871, 0.0197, 0.8699], ["Ta", 0.0058, 0.3028, 0.9374], ["O", 0.629, 0.1973, 0.8019], ["Ta", 0.4312, 0.3796, 0.7908], ["Ta", 0.2298, 0.0046, 0.7331], ["O", 0.3535, 0.1619, 0.9651], ["O", 0.9921, 0.1672, 0.9146]]}, "definitions": "The barrier for holes is the channel's valence edge less the insulator's, and that for electrons is the insulator's conduction edge less the channel's. By our own rule, the glass's valence edge passes over one filled level for every 20 anions, which in oxides usually puts it 0.2 to 0.7 eV under the highest, and with nitrogen can put it further. Its conduction edge passes over up to as many empty levels that are spread over fewer than ten atoms.", "run_times": ["r²SCAN and HSE06 on the channel's crystal (8 atoms): 8 s on 16 vCPUs (Intel Xeon).", "melt, quench and vibrations of the glass with PET-MAD, 6 runs (96 atoms): 2,279 to 2,693 s each on 4 vCPUs (AMD EPYC).", "r²SCAN relaxation of the glass in the DFT code, 6 runs (96 atoms): 522 to 779 s each on 16 vCPUs (AMD EPYC, Intel Xeon).", "levels of the glass in the DFT code, once with HSE06 and twice with dielectric-dependent PBE0, 6 runs (96 atoms): 203 to 395 s each on 16 vCPUs (AMD EPYC).", "melt and quench of the insulator on the channel with PET-MAD, 10 runs (276 atoms): 1,232 to 2,507 s each on 16 vCPUs (AMD EPYC).", "r²SCAN relaxation of the stack in the DFT code, 10 runs (372 atoms): 193 to 545 s each on 16 vCPUs (AMD EPYC, Intel Xeon)."]}